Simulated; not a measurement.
{"formula": "Sc2CoIr3Si4", "space_group": "P-4m2", "property": "Bader charges", "method": {"name": "r²SCAN, with Bader's analysis of the density", "program": "our DFT code", "known_error": "In our tests on over 100 crystals, our DFT code's and VASP's mean charges of an element differed by 0.01 e in the median, and by about 0.3 e at most, in perchlorates, where our DFT code's match a calculation with all the electrons."}, "notes": ["Sites are numbered by element in the order of the structure's list, and are given only where an element's atoms differ by 0.05 e or more.", "A Bader charge is not an oxidation state: in a salt it's usually smaller, and in an alloy it also counts how the atoms share the space.", "Our own script averages the atoms' charges, and gives any maximum of the density on a bond between two like atoms of a non-metal or metalloid to those atoms.", "Electrons between the atoms, as in an electride, count as an atom's unless the density has a maximum there.", "The values leave out spin–orbit coupling.", "The remaining notes are on the crystal's structure and ground state.", "r²SCAN puts the magnetic metals Cr, Fe and Co too low in energy beside many of their compounds, so one that has been made can seem unstable, most of all where that element is among its competing phases."], "structure": {"cell": {"a": 3.913, "c": 9.988}, "sites": [["Sc", "2g", 0, 0.5, 0.2394], ["Co", "1a", 0, 0, 0], ["Ir", "1b", 0.5, 0.5, 0], ["Ir", "2g", 0, 0.5, 0.6376], ["Si", "1c", 0.5, 0.5, 0.5], ["Si", "1d", 0, 0, 0.5], ["Si", "2g", 0, 0.5, 0.872]], "relaxed_in": "r²SCAN", "starting_structure": "a calculated one from the Alexandria database"}, "values": {"mean_charges_e": {"Sc": 1.69, "Co": -0.32, "Ir": -2.62, "Si": 1.2}, "charges_of_unlike_sites_e": {"Ir1": -2.23, "Ir2": -2.82, "Si1": 1.45, "Si2": 1.46, "Si3": 0.95}, "mean_basin_volumes_Å3": {"Sc": 11.0, "Co": 13.2, "Ir": 25.6, "Si": 10.2}}, "ground_state": {"method": "r²SCAN", "program": "our DFT code", "energy_above_hull_meV_per_atom": 71, "magnetic_order": "none"}, "run_times": {"this_property": ["Our DFT code, r²SCAN single point with Bader charges (10 atoms, 588 k-points): 69 s on 4 vCPUs (Intel Xeon)."]}}